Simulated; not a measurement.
{"formula": "C21H14O2Se", "space_group": "P1", "property": "orbital make-up of the electronic states", "method": {"name": "r²SCAN+rVV10, with Löwdin's projections of the states", "program": "our DFT code", "known_error": "In our tests on 61 crystals, our DFT code and VASP agreed within 0.05 eV on a centre and 1 point on a share nine times in ten, but another choice of orbitals often changes a share by 10 to 60% of itself, and typically moves a centre by 0.1 eV, or by 0.3 for an early metal's d and 0.7 for a metal's p."}, "notes": ["Our DFT code projects the states on free atoms' orbitals, made orthogonal by Löwdin's method, and our own script averages over energy, so counts and shares are approximate.", "A shell's centre is the mean energy of the middle 80% of its filled states, over all its element's atoms, and its marks are the means around their 10% and 90% points. Its count includes its share of the bonds, so a formally empty shell has one too.", "Energies are from the valence-band top, and states are counted down to −12 eV. A shell may have gaps between its marks, so its centre is a mean and needn't be a level. Weight in a distant band can pull a mark far out, and the centre too.", "The shares of the highest filled and the lowest empty state are means over any states that are degenerate with them. Those within 0.3 eV can differ, since a flatter band nearby can outweigh that state.", "The rest of the states lies in shells that aren't named, such as most elements' outer s, or in no orbital, as between the atoms.", "These states are calculated without spin–orbit coupling, which would split Se 4p.", "The remaining notes are on the crystal's structure and ground state.", "In a crystal of molecules, the gap in r²SCAN+rVV10 was typically 35 to 45% narrower than by G₀W₀ in our tests."], "caution": "Some of these results are doubtful; see the notes after them.", "values": {"filled_shells": {"C 2p": {"electrons_per_atom": 2.8, "centre_eV": -5.1, "lower_mark_eV": -9.7, "upper_mark_eV": -1.5}, "H 1s": {"electrons_per_atom": 0.7, "centre_eV": -6.08, "lower_mark_eV": -10.0, "upper_mark_eV": -3.4}, "O 2p": {"electrons_per_atom": 4.2, "centre_eV": -4.72, "lower_mark_eV": -8.2, "upper_mark_eV": -1.9}, "Se 4p": {"electrons_per_atom": 3.8, "centre_eV": -2.5, "lower_mark_eV": -6.3, "upper_mark_eV": 0.0}}, "shares_within_0.3_eV_of_the_valence_band_top_percent": {"Se 4p": 58, "C 2p": 40, "O 2p": 1, "the rest": 2}, "shares_within_0.3_eV_of_the_conduction_band_bottom_percent": {"C 2p": 84, "O 2p": 10, "Se 4p": 1, "the rest": 4}, "shares_of_the_highest_filled_state_percent": {"Se 4p": 60, "C 2p": 37, "O 2p": 1, "the rest": 2}, "shares_of_the_lowest_empty_state_percent": {"C 2p": 90, "O 2p": 3, "Se 4p": 1, "the rest": 5}}, "structure": {"cell": {"a": 5.898, "b": 8.062, "c": 8.424, "alpha": 91.93, "beta": 102.63, "gamma": 95.43}, "sites": [["C", "1a", 0, 0, 0], ["C", "1a", 0.0289, 0.7687, 0.5724], ["C", "1a", 0.0262, 0.5752, 0.3469], ["C", "1a", 0.076, 0.8432, 0.011], ["C", "1a", 0.145, 0.1363, 0.0859], ["C", "1a", 0.2333, 0.712, 0.6575], ["C", "1a", 0.2311, 0.5196, 0.4327], ["C", "1a", 0.2946, 0.8211, 0.1087], ["C", "1a", 0.3383, 0.5904, 0.5867], ["C", "1a", 0.3604, 0.1156, 0.1833], ["C", "1a", 0.373, 0.6563, 0.1135], ["C", "1a", 0.4398, 0.957, 0.199], ["C", "1a", 0.4438, 0.1475, 0.7394], ["C", "1a", 0.5315, 0.0937, 0.6081], ["C", "1a", 0.5627, 0.2785, 0.8459], ["C", "1a", 0.6591, 0.9263, 0.3039], ["C", "1a", 0.7199, 0.7675, 0.3145], ["C", "1a", 0.7405, 0.1726, 0.5832], ["C", "1a", 0.7723, 0.3555, 0.8206], ["C", "1a", 0.8622, 0.3037, 0.6901], ["C", "1a", 0.9273, 0.7045, 0.4135], ["H", "1a", 0.0898, 0.2604, 0.0748], ["H", "1a", 0.3117, 0.7635, 0.7796], ["H", "1a", 0.3084, 0.4216, 0.3786], ["H", "1a", 0.28, 0.0866, 0.7577], ["H", "1a", 0.4719, 0.2225, 0.2477], ["H", "1a", 0.4995, 0.5479, 0.6524], ["H", "1a", 0.4361, -0.0084, 0.5264], ["H", "1a", 0.4913, 0.3221, 0.9458], ["H", "1a", 0.8704, 0.4561, 0.9033], ["H", "1a", 0.8311, 0.0187, 0.9248], ["H", "1a", 0.9469, 0.862, 0.629], ["H", "1a", 0.945, 0.5209, 0.2262], ["H", "1a", 0.9709, 0.7353, 0.9436], ["H", "1a", 1.0262, 0.3648, 0.6727], ["O", "1a", 0.2724, 0.5316, 0.0353], ["O", "1a", 0.5832, 0.6395, 0.2177], ["Se", "1a", 0.8759, 0.1117, 0.4047]], "relaxed_in": "r²SCAN+rVV10", "starting_structure": "a measured one from the Crystallography Open Database"}, "ground_state": {"method": "r²SCAN+rVV10", "program": "our DFT code", "energy_above_hull_meV_per_atom": 212, "magnetic_order": "none"}, "notes_on_the_results": {"notes": ["What a shell has below the lowest energy that is counted, as in the 2s bands of N, O and F, is left out, so its count can be short. That limit may run through a band here, so the marks and centres of H 1s may depend on it.", "The remaining notes are on the crystal's structure and ground state.", "Its volume ends 7% smaller than in the measured structure from which it began. The calculation leaves out thermal and zero-point expansion."]}, "run_times": {"this_property": ["Our DFT code, r²SCAN+rVV10 single point with density of states (38 atoms, 45 k-points, 490-point k-mesh for the density of states): 2.7 min on 16 vCPUs (AMD EPYC)."]}}